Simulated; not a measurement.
{"formula": "SrPt2Cd4", "space_group": "P4_2/mnm", "property": "Bader charges", "method": {"name": "r²SCAN, with Bader's analysis of the density", "program": "our DFT code", "known_error": "In our tests on over 100 crystals, our DFT code's and VASP's mean charges of an element differed by 0.01 e in the median, and by about 0.3 e at most, in perchlorates, where our DFT code's match a calculation with all the electrons."}, "notes": ["A Bader charge is not an oxidation state: in a salt it's usually smaller, and in an alloy it also counts how the atoms share the space.", "Our own script averages the atoms' charges, and gives any maximum of the density on a bond between two like atoms of a non-metal or metalloid to those atoms.", "Electrons between the atoms, as in an electride, count as an atom's unless the density has a maximum there.", "The values leave out spin–orbit coupling."], "structure": {"cell": {"a": 8.287, "c": 4.47}, "sites": [["Sr", "2a", 0, 0, 0], ["Pt", "4f", 0.2811, 0.2811, 0], ["Cd", "8i", 0.1575, 0.5915, 0]], "relaxed_in": "r²SCAN", "starting_structure": "a measured one from the Crystallography Open Database"}, "values": {"mean_charges_e": {"Sr": 1.45, "Pt": -1.18, "Cd": 0.23}, "mean_basin_volumes_Å3": {"Sr": 19.5, "Pt": 27.6, "Cd": 19.7}}, "ground_state": {"method": "r²SCAN", "program": "our DFT code", "energy_above_hull_meV_per_atom": 0, "magnetic_order": "none"}, "run_times": {"this_property": ["Our DFT code, r²SCAN single point with Bader charges (14 atoms, 300 k-points): 43 s on 4 vCPUs (AMD EPYC)."]}}